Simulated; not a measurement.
{"formula": "Na5OsO6", "space_group": "C2/m", "property": "relaxed structure and formation energy", "method": {"name": "r²SCAN", "program": "dft", "known_error": "On oxides and halides in our tests, it missed measured formation enthalpies by 0.07 eV per atom and volumes by 1% on average. Its competing phases and elements may have used any of our builds. Put on one zero, their energies agreed within 0.13 meV per atom in nine of ten, but about one magnetic run in fifty ended in another state."}, "notes": ["A learned potential took the relaxation's first steps, and DFT finished it. No distortion of lower symmetry was looked for, except any that an order of spins or orbitals brings, so the crystal may be unstable against one.", "The values with spin–orbit coupling rest on a further run, with no atom moved and the spins started along c. All the others leave it out.", "The hull is built from a list of measured and predicted phases of these elements, in the same method. Most of those were relaxed by a learned potential and then loosely by DFT, which in a few left the potential's cell as it was.", "In our tests the cohesive energies of 22 transition metals missed by 0.4 eV per atom on average, and a compound carries its elements' errors in proportion.", "A label such as Na1 counts that element's sites, in the structure's order.", "The formation energy is relative to bcc Na, hcp Os and O₂ molecules.", "Our list of phases has no other structure of this formula, so none was compared.", "Its gap is called direct or indirect in the zone of the magnetic cell, which is twice as large as the crystal's primitive cell and folds its bands.", "The magnetic orders were compared without spin–orbit coupling, which is strong on Os, and can change which is lowest.", "r²SCAN can choose the wrong magnetic order, or give one to a crystal that really has none."], "caution": "Some of these results are doubtful; see the notes after them.", "structure": {"cell": {"a": 5.637, "b": 9.681, "c": 5.546, "beta": 110.55}, "sites": [["Na", "2a", 0, 0, 0], ["Na", "4g", 0, 0.3234, 0], ["Na", "4h", 0, 0.1676, 0.5], ["Os", "2d", 0, 0.5, 0.5], ["O", "4i", 0.2998, 0, 0.7033], ["O", "8j", 0.2116, 0.3595, 0.717]], "relaxed_in": "r²SCAN", "before_relaxation": {"source": "a calculated one from the Materials Project", "space_group": "C2/m", "cell": {"a": 5.61, "b": 9.663, "c": 5.53, "beta": 110.4}, "sites": [["Na", "2a", 0, 0, 0], ["Na", "4g", 0, 0.3231, 0], ["Na", "4h", 0, 0.1676, 0.5], ["Os", "2d", 0, 0.5, 0.5], ["O", "4i", 0.2972, 0, 0.7057], ["O", "8j", 0.2134, 0.3584, 0.7182]]}}, "values": {"formation_energy_eV_per_atom": -1.62, "energy_above_hull_meV_per_atom": 0, "cohesive_energy_eV_per_atom": 4.17, "band_gap_eV": 0.21, "gap_is_direct": false, "least_direct_gap_eV": 0.26, "density_g_per_cm3": 4.7, "volume_Å3_per_atom": 11.81, "magnetic_order": "antiferromagnetic", "kind_of_order_is_decided_in_this_method": true, "net_moment_μB_per_formula_unit": 0.0, "formation_energy_with_spin_orbit_eV_per_atom": -1.623, "band_gap_with_spin_orbit_eV": 0.2, "dimensions_of_bonding": 3, "is_polar": false, "nearest_neighbours_Å": {"Os–O": 1.85, "Na–O": 2.27}, "neighbours": {"Na1": "6 O (4 at 2.27 and 2 at 2.74 Å) [NaO₆ octahedron, uneven bonds, angles 74 to 106°]", "Na2": "6 O (2 at 2.31, 2 at 2.37 and 2 at 2.54 Å) [NaO₆ octahedron, uneven bonds, angles 70 to 99°]", "Na3": "6 O (2 at 2.31, 2 at 2.33 and 2 at 2.35 Å) [NaO₆ octahedron, angles 70 to 101°]", "Os": "6 O (2 at 1.85 and 4 at 1.93 Å) [OsO₆ octahedron]", "O1": "1 Os at 1.85 Å and 5 Na (2 at 2.33, 2 at 2.37 and 1 at 2.74 Å)", "O2": "1 Os at 1.93 Å and 5 Na at 2.27 to 2.54 Å"}, "shortest_distances_of_other_pairs_Å": {"Na–Na": 3.13, "Na–Os": 3.19}, "lowest_mixture_of_other_formulas": [{"formula": "Na3OsO5", "space_group": "P3_121", "share_of_atoms": 0.75, "formation_energy_eV_per_atom": -1.554, "structure_is_from": "the Materials Project"}, {"formula": "Na2O", "space_group": "Fm-3m", "share_of_atoms": 0.25, "formation_energy_eV_per_atom": -1.356, "structure_is_from": "the Materials Project"}], "energy_above_that_mixture_meV_per_atom": -115}, "notes_on_the_results": {"notes": ["Through their 6 O, Na1 and Na2 each share edges with 10 Na and 2 Os, and corners with 4 Na (Na–O–Na 158 to 163°) and 2 Os. Through its 6 O, Na3 shares edges with 9 Na and 3 Os, and corners with 6 Na (Na–O–Na 158 to 163°). Through its 6 O, Os shares edges with 12 Na, and corners with 6 Na.", "The relaxed crystal is itself among the listed phases, one from the Materials Project, and the Materials Project or the COD lists a sample in its space group.", "Spin–orbit coupling changes the gap by at most a third, and on average narrows the direct gaps by under a third of the least one, so the bands are taken not to be inverted by it.", "Without a U, the gap in r²SCAN of a compound with moments on an open d shell can be several times too narrow."]}, "run_times": {"relaxation_and_ground_state": ["r²SCAN single point, 2 runs (12 atoms): 11 s (4×4×4 k-mesh, spin-polarised) and 11 s (192 k-points, light settings) on 4 vCPUs (AMD EPYC).", "r²SCAN single point, 10 runs (spin-polarised): from 7 s (12 atoms, 192 k-points, light settings) to 30 s (24 atoms, 300 k-points) on 16 vCPUs (AMD EPYC), summing to 2.4 min.", "r²SCAN relaxation (12 atoms, 288 k-points, spin-polarised, 6 steps): 15 s on 16 vCPUs (AMD EPYC).", "r²SCAN single point with band energies, 3 runs (24 atoms, spin-polarised): from 10 s (42 k-points, bands at 14 k-points) to 51 s (300 k-points, bands at 163 k-points) on 16 vCPUs (AMD EPYC), summing to 96 s.", "r²SCAN+SOC single point with band energies, 2 runs (24 atoms, 42 k-points): 1.7 min (bands at 14 k-points) and 11 min (with a search for the band edges over many further k-points) on 16 vCPUs (AMD EPYC).", "Together these used 4.5 vCPU-hours."]}}